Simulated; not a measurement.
{"formula": "LiLuF4", "space_group": "I4_1/a", "property": "phonon spectrum", "method": {"name": "harmonic phonons by finite displacements in r²SCAN", "program": "The DFT code for the forces and phonopy 4.13 for the interpolation, with our own scripts for the force constants and sums", "known_error": "In our tests of r²SCAN on insulators without moments, the highest optical frequency at Γ, without any longitudinal shift, was typically 1.3% from the measured one (91 crystals) and the entropy at 298 K 1.2% (62), with nine in ten within about 6 and 4%, but one soft polar mode was 30% too low."}, "notes": ["The force constants are from frozen waves at 4 distinct wavevectors, on a superlattice that is at least 10 Å across.", "The LO–TO splitting is from Born charges and ε∞ found by perturbation theory with r²SCAN.", "The optical frequencies at Γ are without the shift of the longitudinal modes.", "The sums over the modes are given whether or not the crystal survives to each temperature, and leave out anharmonicity and thermal expansion.", "An instability between the calculated wavevectors could be missed, as could a weak one to a uniform strain.", "The Debye temperature is that of a Debye spectrum with the same mean frequency, and can lie far from the usual one, which rests on the sound waves.", "The dispersion's lines are in the reciprocal axes of the conventional cell, and run from Γ up to the wave that doubles the primitive cell. A point with * is interpolated, which is least sure for the lowest branches, and can make a real mode imaginary. At ζ = 0 the longitudinal modes have their shift for that direction.", "Wavevectors q are in the reciprocal axes of the conventional cell.", "The remaining notes are on the crystal's structure and ground state.", "r²SCAN puts Lu's filled 4f levels above fluorine's 2p band, so a fluoride's gap can be too narrow in r²SCAN. In our tests two Lu fluorides' gaps lay 1.2 to 1.3 eV under those with Y in place of Lu, against 0.2 to 0.3 in HSE06.", "The gap of a halide in r²SCAN is typically 25 to 35% too narrow, by our tests."], "values": {"has_imaginary_modes": false, "highest_frequency_cm-1": 585, "optical_frequencies_at_gamma_cm-1": [129, 129, 145, 145, 155, 155, 184, 184, 200, 218, 230, 246, 269, 279, 279, 329, 329, 335, 336, 336, 367, 367, 377, 377, 383, 387, 443, 446, 459, 459, 464, 488, 488], "highest_longitudinal_frequency_at_gamma_cm-1": 585, "frequencies_at_zone_boundary_cm-1": {"q = (1/2, 0, 1/2)": [53, 68, 92, 113, 122, 145, 156, 164, 169, 176, 200, 215, 217, 226, 266, 272, 283, 297, 305, 319, 334, 349, 355, 357, 363, 372, 384, 390, 406, 428, 443, 445, 472, 474, 505, 574], "q = (0, 0, 1)": [64, 64, 88, 88, 128, 128, 138, 138, 175, 175, 190, 190, 246, 246, 262, 262, 285, 285, 312, 312, 332, 332, 359, 359, 373, 373, 394, 394, 431, 431, 466, 466, 490, 490, 505, 505], "q = (1/2, 1/2, 0)": [71, 71, 97, 97, 126, 126, 157, 157, 166, 166, 216, 216, 226, 226, 273, 273, 302, 302, 313, 313, 328, 328, 361, 361, 373, 373, 394, 394, 410, 410, 434, 434, 489, 489, 515, 515]}, "dispersion_cm-1": {"(ζ, 0, 0)": {"ζ = 0": [0, 0, 0, 129, 129, 145, 155, 155, 176, 184, 184, 200, 218, 230, 246, 269, 279, 303, 329, 335, 336, 336, 358, 367, 367, 377, 377, 383, 387, 443, 446, 459, 464, 488, 488, 585], "ζ = 1/2*": [54, 67, 96, 108, 120, 126, 167, 169, 171, 180, 200, 216, 219, 224, 264, 264, 288, 296, 309, 323, 337, 348, 354, 359, 365, 369, 370, 397, 403, 431, 440, 445, 473, 474, 506, 574], "ζ = 1": [64, 64, 88, 88, 128, 128, 138, 138, 175, 175, 190, 190, 246, 246, 262, 262, 285, 285, 312, 312, 332, 332, 359, 359, 373, 373, 394, 394, 431, 431, 466, 466, 490, 490, 505, 505]}, "(ζ, ζ, 0)": {"ζ = 0": [0, 0, 0, 129, 129, 145, 155, 155, 176, 184, 184, 200, 218, 230, 246, 269, 279, 303, 329, 335, 336, 336, 358, 367, 367, 377, 377, 383, 387, 443, 446, 459, 464, 488, 488, 585], "ζ = 1/4*": [51, 52, 78, 122, 125, 144, 150, 159, 167, 178, 200, 213, 218, 230, 257, 278, 291, 304, 307, 324, 326, 338, 345, 360, 363, 370, 380, 397, 421, 425, 439, 451, 476, 479, 494, 571], "ζ = 1/2": [71, 71, 97, 97, 126, 126, 157, 157, 166, 166, 216, 216, 226, 226, 273, 273, 302, 302, 313, 313, 328, 328, 361, 361, 373, 373, 394, 394, 410, 410, 434, 434, 489, 489, 515, 515]}, "(0, 0, ζ)": {"ζ = 0": [0, 0, 0, 129, 129, 145, 145, 155, 155, 184, 184, 218, 219, 246, 267, 269, 279, 279, 329, 329, 335, 336, 336, 367, 377, 377, 383, 387, 443, 446, 459, 459, 464, 488, 488, 526], "ζ = 1/2*": [42, 42, 84, 107, 107, 144, 144, 154, 170, 176, 176, 208, 229, 247, 259, 283, 283, 288, 302, 317, 317, 352, 352, 366, 374, 374, 385, 405, 418, 443, 463, 463, 484, 489, 489, 520], "ζ = 1": [64, 64, 88, 88, 128, 128, 138, 138, 175, 175, 190, 190, 246, 246, 262, 262, 285, 285, 312, 312, 332, 332, 359, 359, 373, 373, 394, 394, 431, 431, 466, 466, 490, 490, 505, 505]}}, "density_of_states": {"bin_width_cm-1": 40, "percent_of_modes": [0, 5, 6, 8, 9, 10, 5, 10, 11, 12, 8, 7, 5, 2, 1]}, "mean_frequency_cm-1": 292, "mean_frequency_by_element_cm-1": {"Li": 409, "Lu": 141, "F": 300}, "debye_temperature_of_the_mean_frequency_K": 559, "widest_gap_cm-1": 0, "zero_point_energy_meV_per_atom": 54.2, "vibrational_free_energy_meV_per_atom": {"50 K": 54, "100 K": 52, "200 K": 42, "298 K": 23, "600 K": -74, "1000 K": -259}, "vibrational_entropy_J_per_K_mol_atoms": {"50 K": 1.5, "100 K": 5.5, "200 K": 14.6, "298 K": 22.2, "600 K": 38.0, "1000 K": 50.3}, "isochoric_heat_capacity_J_per_K_mol_atoms": {"50 K": 3.2, "100 K": 8.9, "200 K": 17.2, "298 K": 20.8, "600 K": 23.8, "1000 K": 24.5}, "isochoric_specific_heat_at_298_K_J_per_g_K": 0.483, "mean_on_site_force_constant_N_per_m": {"Li": 73, "Lu": 287, "F": 115}, "rms_displacement_along_one_axis_at_298_K_Å": {"Li": 0.112, "Lu": 0.074, "F": 0.102}, "rms_displacement_along_one_axis_at_0_K_Å": {"Li": 0.082, "Lu": 0.031, "F": 0.061}, "rms_displacement_by_axis_at_298_K_Å": {"Li": {"c": 0.127, "perpendicular to c": 0.103}, "Lu": {"c": 0.067, "perpendicular to c": 0.077}, "F": {"c": 0.099, "perpendicular to c": 0.103}}}, "structure": {"origin_choice": 2, "cell": {"a": 5.11, "c": 10.511}, "sites": [["Li", "4a", 0, 0.25, 0.125], ["Lu", "4b", 0, 0.25, 0.625], ["F", "16f", 0.1665, 0.033, 0.7942]], "relaxed_in": "r²SCAN", "starting_structure": "a calculated one from the Materials Project"}, "ground_state": {"method": "r²SCAN", "program": "dft", "energy_above_hull_meV_per_atom": 0, "magnetic_order": "none"}, "notes_on_the_results": {"notes": ["The zone's boundary is listed only where a wave doubles the cell. The softest mode there has 68% of its kinetic energy on Lu and 30% on F, and moves the atoms mostly perpendicular to c. F moves furthest.", "The spectrum has no gap wider than 6 cm⁻¹.", "The remaining notes are on the crystal's structure and ground state.", "The crystal's relaxation began in space group C2/c with 12 atoms in the primitive cell, and ended within 0.03 Å of the higher symmetry of space group I4_1/a."]}, "run_times": {"this_property": ["r²SCAN single point, 13 runs (12 atoms, 128 k-points): 9 to 25 s each on 4 vCPUs (AMD EPYC), summing to 4.3 min.", "r²SCAN single point, 32 runs (24 atoms, 64 k-points): 10 to 16 s each on 16 vCPUs (AMD EPYC), summing to 7.0 min.", "r²SCAN DFPT permittivity and Born charges with their ground state (12 atoms, 75 k-points, further k-points of its own for the field's response): 8 s on 16 vCPUs (AMD EPYC).", "phonopy, phonon spectrum and thermal properties from given force constants (12 atoms): 6 s on 4 vCPUs (AMD EPYC).", "phonopy, phonon density of states from given force constants (12 atoms): 3 s on 4 vCPUs (AMD EPYC).", "phonopy, phonon dispersion from given force constants (12 atoms): 1 s on 4 vCPUs (AMD EPYC).", "Together these used 2.2 vCPU-hours."]}}